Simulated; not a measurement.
{"formula": "CuGaTeS", "space_group": "I2_12_12_1", "property": "surface energy and band edges", "of": {"face": "(1 0 1)", "terminations": ["Te, with Ga at 0.68 Å beneath it as cut", "Cu, with S at 0.76 Å beneath it as cut"]}, "method": {"name": "r²SCAN on a slab, with HSE06 for the band edges that are marked so", "program": "dft", "known_error": "In our tests on ten faces, ionisation energies were on average 0.4 eV off in HSE06 and 0.8 in r²SCAN, and up to 1.1 and 1.7 too low (MgO), and seven faces' affinities 0.3 and 0.4 eV off on average, and up to 0.9 and 1.2; the surface energy is untested."}, "notes": ["The cut breaks 5.6 Cu–Te (2.57 Å), 2.8 Cu–S (2.33 Å) and 2.8 Ga–S (2.36 Å) bonds per nm², for the two new faces together.", "The slab's two sides differ, so its energy and stress are their means, and any pair of numbers is in the order of the terminations.", "The slab is bare and stoichiometric. A learned potential (PET-OMat) chose its cut and starting positions, from which r²SCAN relaxed it, with its middle held. A reconstruction may have been missed.", "The values leave out spin–orbit coupling.", "The remaining notes are on the crystal's structure and ground state.", "r²SCAN puts Cu's and Ag's filled d levels too high, so such a compound's gap is typically 0.6 to 1.1 eV too narrow, and can close."], "caution": "Some of these results are doubtful; see the notes after them.", "values": {"mean_surface_energy_J_per_m2": 0.39, "ionisation_energy_eV": [4.89, 4.97], "electron_affinity_eV": [4.21, 4.29], "ionisation_energy_hse06_eV": [5.29, 5.38], "electron_affinity_hse06_eV": [3.97, 4.06], "mean_tensile_surface_stress_averaged_over_directions_N_per_m": -0.1, "outer_atoms_move_out_from_slab_middle_A": [{"Te": 0.18}, {"Cu": -1.04}]}, "structure": {"cell": {"a": 5.652, "b": 5.713, "c": 11.261}, "sites": [["Cu", "4c", 0, 0.25, 0.0992], ["Ga", "4c", 0, 0.25, 0.6142], ["Te", "4a", 0.2303, 0, 0.25], ["S", "4b", 0.25, 0.5079, 0]], "relaxed_in": "r²SCAN", "starting_structure": "a calculated one from the Open Quantum Materials Database", "slab": {"atoms": 32, "thickness_A": 20.2, "surface_cell": {"a": 5.71, "b": 6.92, "gamma": 114.4}}}, "ground_state": {"method": "r²SCAN", "program": "dft", "energy_above_hull_meV_per_atom": 66, "magnetic_order": "none"}, "notes_on_the_results": {"notes": ["Relaxing moves Cu atoms by up to 1.2 Å, so the values are of a face that has rearranged, and may no longer end as it was cut."]}, "run_times": {"this_property": ["The learned potential PET-OMat, first guess at the structure, which DFT may not use (8 atoms): 9 s on 4 vCPUs (Intel Xeon).", "The learned potential PET-OMat, screening and relaxations of candidate slabs, 3 runs (at most 128 atoms): from 48 s (1 face) to 4.7 min (14 faces) on 16 vCPUs, summing to 6.6 min.", "r²SCAN single point, 15 runs: from 16 s (24 atoms, 25 k-points, cell with vacuum) to 4.5 min (64 atoms, 48 k-points, cell with vacuum) on 16 vCPUs (AMD EPYC), summing to 15 min.", "r²SCAN single point, 6 runs: from 17 s (8 atoms, 175 k-points) to 32 s (24 atoms, 9 k-points, cell with vacuum) on 4 vCPUs (AMD EPYC), summing to 2.5 min.", "r²SCAN relaxation in a fixed cell, 6 runs (16 k-points, cell with vacuum): from 26 s (24 atoms, 6 steps) to 50 s (40 atoms, 6 steps) on 16 vCPUs (AMD EPYC), summing to 3.4 min.", "r²SCAN single point with band energies, 3 runs (25 k-points, cell with vacuum): from 50 s (32 atoms, bands at 29 k-points) to 77 s (40 atoms, bands at 20 k-points) on 16 vCPUs (AMD EPYC), summing to 3.3 min.", "r²SCAN single point with band energies, 2 runs (8 atoms, bands at 1 k-point): 10 s (75 k-points) and 12 s (5×5×5 k-mesh) on 4 vCPUs (AMD EPYC).", "HSE06 single point with band energies (8 atoms, 75 k-points, bands at 2 k-points): 25 s on 16 vCPUs (AMD EPYC).", "HSE06 single point, 3 runs (24 atoms, 9 k-points, cell with vacuum): 63 to 68 s each on 16 vCPUs (AMD EPYC), summing to 3.2 min.", "Together these used 8.6 vCPU-hours.", "These runs were for 4 cuts of its faces together."]}}